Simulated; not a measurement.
{"formula": "MnAlGe", "space_group": "P4/nmm", "property": "optical response and colour of a metal", "method": {"name": "r²SCAN", "program": "dft", "known_error": "In our tests on 21 metals, its reflectance near 633 nm missed the measured one by 4 percentage points in the median, but by 19 to 28 in copper, TiN and AuAl₂, and in an earlier test by 38 in VN."}, "notes": ["The spectrum is that of independent particles, without local fields or spin–orbit coupling. The free electrons' damping isn't calculated, but taken as 0.1 eV. The transitions between bands are smeared by 0.1 eV, and their lifetimes, which would smooth peaks and dips, are left out.", "A reflectance is a flat surface's at normal incidence, and the colour is that of its mirror reflection in daylight. They and ε are means over polarisations. The film is free-standing and has that mean ε, and the sunlight is AM1.5G. The sphere is far smaller than the wavelength, and a value for a range is a mean over photon energy.", "These are the figures of the magnetic order that is given, and can change much with that order. The plasma energy and colour can be far off if the moments are false.", "The lowest plasmon is taken as the first energy at which ε₁ rises through zero with an ε₂ under 2, or under 5 if that zero is sharp. The strongest peak of energy loss can lie far higher. Over 8 eV ε₁ often grazes zero, so the plasmon can be many eV wide, and another zero could have counted. Its energy hasn't been tested against measurement.", "The remaining notes are on the crystal's structure and ground state.", "r²SCAN can give a metal moments that are too large, or that the real one lacks, and can choose the wrong order."], "structure": {"origin_choice": 2, "cell": {"a": 3.859, "c": 5.981}, "sites": [["Mn", "2a", 0.75, 0.25, 0], ["Al", "2c", 0.25, 0.25, 0.2997], ["Ge", "2c", 0.25, 0.25, 0.7182]], "relaxed_in": "r²SCAN", "starting_structure": "a measured one from the Crystallography Open Database"}, "values": {"unscreened_plasma_energy_of_free_electrons_eV": 3.63, "polarisation_of_plasmon_and_onset": "none, as they are those of the mean ε", "lowest_plasmon_eV": 18.27, "interband_onset_eV": null, "reflectance_percent": {"450 nm": 46, "550 nm": 47, "633 nm": 48, "650 nm": 49}, "permittivity_at_633_nm": {"ε1": 4.8, "ε2": 17}, "interband_ε2": {"0.5 eV": 21, "0.75 eV": 23, "1 eV": 18, "1.25 eV": 21, "1.5 eV": 22, "2 eV": 16, "3 eV": 17, "5 eV": 14}, "colour_CIELAB": {"L*": 74, "a*": -1, "b*": 1, "C*": 1}, "sunlight_absorbed_by_an_opaque_piece_percent": 50, "daylight_through_a_10_nm_film_percent": 25, "width_of_hyperbolic_range_eV": 0.0, "absorption_of_a_small_sphere_in_water_um2_per_um3": {"400 to 700 nm": 11, "700 to 1350 nm": 4.6}, "mean_interband_ε2_from_800_to_2500_nm": 21}, "ground_state": {"method": "r²SCAN", "program": "dft", "energy_above_hull_meV_per_atom": 20, "magnetic_order": "ferromagnetic"}, "notes_on_the_results": {"notes": ["The free electrons' plasma energy is 3.63 eV (3.6 across c and 3.7 along c). The mean ε₁ first rises through zero at 0.68 eV, but with an ε₂ of 27 that is too damped to count as a plasmon. The lowest zero that is sharp, or has little loss, is the plasmon at 18.27 eV.", "Up to 8 eV, the mean ε₂ of the transitions between bands has a local peak of 24 at 1.6 eV. It is already over 1 at 0.3 eV, the lowest energy that is looked at, so no onset is given. A clear window, in which it stays under 1 just above the plasmon, is looked for only where the plasmon lies under 5 eV.", "At 633 nm, by axis, ε is 2.9 + 20i across c and 8.7 + 12i along c. Depending on the polarisation, it reflects 52% across c and 40% along c, a contrast of 12 points.", "The absorption of a small sphere of it in water has no strong, clear peak between 0.5 and 5 eV, but rises to 34 μm² per μm³ by 5 eV. The sphere's plasmon needs ε₁ near −3.5 and a small ε₂.", "From 4.87 eV to 5.37 eV, ε₁ is negative for one polarisation and positive for another, and that is the widest of several such stretches. But to count as hyperbolic it has to be larger in size than ε₂ in both, and no such range is 0.05 eV wide. Within that stretch it comes nearest at 5.27 eV, where ε is −2.4 + 14i across c and 3.2 + 19i along c."]}, "run_times": {"this_property": ["r²SCAN single point with independent-particle optics (6 atoms, 1,296 k-points, 38 empty bands, spin-polarised): 12 min on 4 vCPUs (AMD EPYC)."]}}